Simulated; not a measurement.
{"formula": "ThMgCu2Si2", "space_group": "P-3m1", "property": "relaxed structure and formation energy", "method": {"name": "r²SCAN", "program": "our DFT code", "known_error": "On alloys and other crystals with few anions or none in our tests, it missed measured formation enthalpies by 0.05 eV per atom and volumes by 1.5% on average. Its competing phases and elements may have used any of our builds. Put on one zero, their energies agreed within 0.13 meV per atom in nine of ten, but about one magnetic run in fifty ended in another state."}, "notes": ["A learned potential took the relaxation's first steps, and DFT finished it. No distortion of lower symmetry was looked for, except any that an order of spins or orbitals brings, so the crystal may be unstable against one.", "The values with spin–orbit coupling rest on a further run, with no atom moved. All the others leave it out. In our tests on ThN and ThTe, the coupling raised the formation energy by 0.01 eV per atom in our DFT code, but by 0.06 and 0.03 in VASP.", "The hull is built from a list of measured and predicted phases of these elements, in the same method. Most of those were relaxed by a learned potential and then loosely by DFT, which in a few left the potential's cell as it was.", "In our tests the cohesive energies of 22 transition metals missed by 0.4 eV per atom on average, and a compound carries its elements' errors in proportion.", "In our tests the cohesive energies of Th to Cm missed by up to 1 eV per atom.", "The states at the Fermi level are averaged over about 0.1 eV.", "The formation energy is relative to fcc Th, hcp Mg, fcc Cu and diamond Si.", "Our list of phases has no other structure of this formula, so none was compared.", "Thorium has no stable isotope, so this crystal is radioactive."], "structure": {"cell": {"a": 4.128, "c": 7.036}, "sites": [["Th", "1a", 0, 0, 0], ["Mg", "1b", 0, 0, 0.5], ["Cu", "2d", "1/3", "2/3", 0.3108], ["Si", "2d", "1/3", "2/3", 0.729]], "relaxed_in": "r²SCAN", "before_relaxation": {"source": "a calculated one from the Alexandria database", "space_group": "P-3m1", "cell": {"a": 4.151, "c": 7.043}, "sites": [["Th", "1a", 0, 0, 0], ["Mg", "1b", 0, 0, 0.5], ["Cu", "2d", "1/3", "2/3", 0.3074], ["Si", "2d", "1/3", "2/3", 0.7321]]}}, "values": {"formation_energy_eV_per_atom": -0.492, "energy_above_hull_meV_per_atom": 18, "cohesive_energy_eV_per_atom": 4.62, "band_gap_eV": 0.0, "states_at_fermi_level_per_eV_per_atom": 0.19, "unenhanced_sommerfeld_coefficient_mJ_per_K2_per_mol_of_atoms": 0.45, "density_g_per_cm3": 7.03, "volume_Å3_per_atom": 17.3, "magnetic_order": "none", "formation_energy_with_spin_orbit_eV_per_atom": -0.493, "band_gap_with_spin_orbit_eV": 0.0, "states_at_fermi_level_with_spin_orbit_per_eV_per_atom": 0.19, "dimensions_of_bonding": 3, "is_polar": false, "nearest_neighbours_Å": {"Cu–Si": 2.4, "Mg–Cu": 2.73, "Th–Si": 3.05}, "neighbours": {"Th": "6 Si at 3.05 Å and 6 Cu at 3.23 Å", "Mg": "6 Cu at 2.73 Å and 6 Si at 2.88 Å", "Cu": "4 Si (3 at 2.40 and 1 at 2.94 Å), 3 Mg at 2.73 Å and 3 Th at 3.23 Å", "Si": "4 Cu (3 at 2.40 and 1 at 2.94 Å), 3 Mg at 2.88 Å and 3 Th at 3.05 Å"}, "shortest_distances_of_other_pairs_Å": {"Th–Mg": 3.52, "Cu–Cu": 3.57}, "lowest_mixture_of_other_formulas": [{"formula": "Th3Cu2Si4", "space_group": "C2/m", "share_of_atoms": 0.375, "formation_energy_eV_per_atom": -0.768, "structure_is_from": "Alexandria"}, {"formula": "Mg2Cu3Si", "space_group": "P6_3/mmc", "share_of_atoms": 0.333, "formation_energy_eV_per_atom": -0.241, "structure_is_from": "the Materials Project"}, {"formula": "ThCu2Si2", "space_group": "I4/mmm", "share_of_atoms": 0.208, "formation_energy_eV_per_atom": -0.597, "structure_is_from": "the Materials Project"}, {"formula": "Mg2Si", "space_group": "Fm-3m", "share_of_atoms": 0.083, "formation_energy_eV_per_atom": -0.204, "structure_is_from": "the Materials Project"}], "energy_above_that_mixture_meV_per_atom": 18}, "notes_on_the_results": {"notes": ["No lower state came from starting with parallel spins.", "Its electrons could fill whole bands, but these overlap the next by at least 0.74 eV."]}, "run_times": {"relaxation_and_ground_state": ["The learned potential PET-MAD, first guess at the structure, which DFT may not use (6 atoms): 11 s on 4 vCPUs (Intel Xeon).", "Our DFT code, r²SCAN single point, 5 runs (6 atoms): from 8 s (375 k-points, light settings) to 17 s (1,029 k-points) on 4 vCPUs (Intel Xeon), summing to 60 s.", "Our DFT code, r²SCAN relaxation (6 atoms, 450 k-points, 6 steps): 24 s on 4 vCPUs (Intel Xeon).", "Our DFT code, r²SCAN single point with band energies (6 atoms, 450 k-points, bands at 258 k-points): 25 s on 4 vCPUs (Intel Xeon).", "Our DFT code, r²SCAN single point with density of states (6 atoms, 196 k-points, 1,568-point k-mesh for the density of states): 14 s on 4 vCPUs (Intel Xeon).", "Our DFT code, r²SCAN+SOC single point with density of states (6 atoms, 196 k-points, 1,568-point k-mesh for the density of states): 16 s on 16 vCPUs (Intel Xeon).", "Together these used 13 vCPU-minutes."]}}